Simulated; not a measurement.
{"material": "Sc₂Pt on GaAs(001)", "family": "metallic compounds on III–V and II–VI semiconductors", "design": {"semiconductor": "GaAs", "face": "(001)", "contact": "Sc2Pt"}, "name": "Sc₂Pt on GaAs(001)", "semiconductor": "GaAs", "semiconductor_face": "(001)", "contact": "Sc2Pt", "contact_structure": "relaxed from COD 2106085", "contact_space_group": "Pnma", "spin": "none, so any magnetic order is left out", "terminating_element": null, "segregated_element": null, "method": "Periodic cells of alternating semiconductor and contact, each with two interfaces and its own orientation of the contact, which takes the strain. The learned potential PET-MAD chose each cell's endings and arrangement. Our DFT code then relaxed all but the semiconductor's middle in r²SCAN (PAW, 480 eV). A barrier joins r²SCAN's Fermi level to the bulk's HSE06 band edges through the electrostatic potential in that middle, with spin–orbit coupling in the valence edge. It and the interface energy are means of the cell's two interfaces. The interface energy is against the bulk semiconductor and the strained contact, whose strain energy is the learned potential's, at the chemical potentials given, which are in the middle of any range that is left free, and against the pure element for any added atoms. That with no reservoir has each cell at the potentials that favour it least, of those that the two crystals allow. A relaxation has settled once its forces are under 0.12 eV/Å and the next step promises under 0.03 eV, or once they are under 0.35 eV/Å and two steps have gained under 0.03 eV.", "check_against_measurements": {"summary": "This method failed its comparison with measurements on such contacts. Against 47 published barriers of cleanly laid contacts on III–V crystals, nearly all pure metals and two on an antimony-covered face, it was 0.30 eV off (root mean square), and 0.19 eV too low on average. The difference between two contacts on one crystal was 0.22 eV off, which is worse than the 0.17 eV of predicting none, though the difference between two semiconductors under one metal did beat that. These compounds, the ordered alloys and interface energies are unchecked. So these values are this method's, and aren't known to be a real contact's.", "properties": {}}, "notes": ["arsenic's chemical potential is against its layers as r²SCAN relaxed them, which lie much further apart than in grey arsenic", "every interface is clean and at 0 K; the search lets the outer 3 to 4 Å of each crystal mix, which for a reactive metal can take up most or all of the contact, as that may be only 11 Å thick", "the search is short and can miss the lowest arrangement, and the barriers have no image lowering or band bending", "the k-mesh is shifted to leave out the zone's centre, so states at a band's very edge aren't sampled; a negative barrier means that the Fermi level lies in the band, and its size is rough", "VASP supplied the band edges' small steps from the k-mesh to the true extrema, and the spin–orbit shift"], "caution": "Some of these results are doubtful; see the notes after them.", "electron_barrier_eV": 0.4, "hole_barrier_eV": 0.83, "hse06_band_gap_eV": 1.23, "interface_energy_J_per_m2": -0.27, "interface_energy_with_no_reservoir_J_per_m2": 0.36, "values_are": "means over the cells", "cells_without_a_result": 0, "barrier_standard_error_eV": 0.1, "barrier_standard_error_is": "from the 0.14 eV by which such a contact's cells usually scatter", "chemical_potentials_against_the_elements_eV": {"Ga": -0.45, "As": -0.45, "Sc": -0.81, "Pt": -1.61}, "cells": [{"contact_face": "(101)", "contact_strains_percent": [5.4, -3.5], "area_angstrom2": 96.5, "formula": "As55Ga48Pt24Sc55", "electron_barrier_eV": 0.49, "hole_barrier_eV": 0.73, "interface_energy_J_per_m2": -0.37, "k_mesh": [4, 4, 1], "largest_force_eV_per_angstrom": 0.086, "relaxation_settled": true, "thickest_mixed_layer_angstrom": 3.0, "contact_atoms": 79, "contact_atoms_over_3.6_angstrom_from_the_semiconductors": 42, "structure_from_the_learned_potential": {"lattice_angstrom": [[4.01, 8.019, 0.0], [-8.019, 8.019, 0.0], [1.386, -4.053, 40.765]], "species": ["Sc", "Pt", "Pt", "Sc", "Sc", "Sc", "Sc", "Pt", "Pt", "As", "As", "As", "Sc", "Sc", "Sc", "Sc", "Sc", "As", "As", "Sc", "As", "As", "Ga", "Ga", "Ga", "Ga", "Ga", "Ga", "As", "As", "As", "As", "As", "As", "Ga", "Ga", "Ga", "Ga", "Ga", "Ga", "As", "As", "As", "As", "As", "As", "Ga", "Ga", "Ga", "Ga", "Ga", "Ga", "As", "As", "As", "As", "As", "As", "Ga", "Ga", "Ga", "Ga", "Ga", "Ga", "As", "As", "As", "As", "As", "As", "Ga", "Ga", "Ga", "Ga", "Ga", "Ga", "As", "As", "As", "As", "As", "As", "Ga", "Ga", "Ga", "Ga", "Ga", "Ga", "As", "As", "As", "As", "As", "As", "Ga", "Ga", "Ga", "Ga", "Ga", "Ga", "As", "As", "As", "As", "As", "As", "Ga", "Ga", "Ga", "Ga", "Ga", "Sc", "Sc", "Sc", "Sc", "Sc", "As", "Ga", "As", "As", "As", "As", "Sc", "Sc", "As", "Pt", "Sc", "Pt", "Pt", "Sc", "Sc", "Pt", "Sc", "Sc", "Pt", "Pt", "Sc", "Sc", "Sc", "Sc", "Sc", "Sc", "Pt", "Pt", "Sc", "Sc", "Sc", "Sc", "Pt", "Pt", "Sc", "Sc", "Sc", "Sc", "Sc", "Sc", "Pt", "Pt", "Pt", "Pt", "Sc", "Sc", "Sc", "Sc", "Sc", "Sc", "Pt", "Pt", "Sc", "Sc", "Sc", "Sc", "Pt", "Pt", "Sc", "Sc", "Sc", "Sc", "Sc", "Sc", "Pt", "Pt"], "cartesian_positions_angstrom": [[-5.533, 6.247, -14.618], [-2.767, 7.211, -14.689], [-1.099, 11.257, -14.63], [-3.638, 9.786, -14.401], [1.469, 10.453, -14.246], [-0.515, 5.779, -14.171], [-4.547, 14.76, -14.609], [-3.723, 12.428, -14.015], [-6.196, 8.72, -13.689], [0.115, 3.02, -13.648], [1.367, 7.867, -13.625], [-3.364, 4.993, -13.417], [-1.025, 8.651, -12.723], [-5.515, 11.412, -12.195], [-4.203, 7.333, -12.099], [-0.23, 0.707, -12.057], [-1.705, 12.054, -11.998], [-3.364, 9.822, -11.569], [-4.108, 13.939, -11.708], [-1.673, 4.037, -11.432], [-0.317, 6.32, -11.382], [0.339, 10.284, -11.196], [-6.572, 9.885, -10.083], [-5.82, 6.117, -10.11], [-2.448, 6.268, -9.954], [1.85, 5.988, -10.142], [-1.57, 1.871, -9.716], [-1.721, 10.007, -9.713], [-6.063, 11.967, -8.702], [-1.973, 4.071, -8.529], [-6.073, 8.013, -8.542], [-1.996, 12.139, -8.568], [2.01, 7.873, -8.485], [-1.984, 8.029, -8.347], [0.03, 4.023, -7.124], [-4.002, 4.029, -7.12], [-4.062, 12.022, -7.192], [-4.021, 15.962, -7.057], [-4.07, 8.076, -7.062], [0.044, 7.992, -7.004], [0.001, 1.992, -5.709], [0.021, 5.979, -5.649], [0.006, 10.045, -5.683], [-4.012, 6.03, -5.693], [-4.029, 10.07, -5.686], [-4.015, 13.974, -5.679], [-6.015, 6.015, -4.253], [-6.015, 10.024, -4.253], [2.005, 6.015, -4.253], [-2.005, 2.005, -4.253], [-2.005, 6.015, -4.253], [-2.005, 10.024, -4.253], [-6.015, 8.019, -2.835], [2.005, 4.01, -2.835], [2.005, 8.019, -2.835], [-2.005, 4.01, -2.835], [-2.005, 8.019, -2.835], [-2.005, 12.029, -2.835], [-4.01, 4.01, -1.418], [-4.01, 8.019, -1.418], [-4.01, 12.029, -1.418], [0.0, 0.0, -1.418], [0.0, 4.01, -1.418], [0.0, 8.019, -1.418], [-4.01, 6.015, 0.0], [-4.01, 10.024, 0.0], [-4.01, 14.034, 0.0], [0.0, 2.005, 0.0], [0.0, 6.015, 0.0], [0.0, 10.024, 0.0], [-2.005, 2.005, 1.418], [-2.005, 6.015, 1.418], [-2.005, 10.024, 1.418], [-6.015, 6.015, 1.418], [-6.015, 10.024, 1.418], [2.005, 6.015, 1.418], [-2.005, 4.01, 2.835], [-2.005, 8.019, 2.835], [-2.005, 12.029, 2.835], [-6.015, 8.019, 2.835], [2.005, 4.01, 2.835], [2.005, 8.019, 2.835], [0.0, 0.0, 4.253], [0.0, 4.01, 4.253], [0.0, 8.019, 4.253], [-4.01, 4.01, 4.253], [-4.01, 8.019, 4.253], [-4.01, 12.029, 4.253], [-0.09, 2.004, 5.741], [0.077, 6.006, 5.662], [-0.006, 10.028, 5.678], [-3.956, 6.025, 5.661], [-3.995, 10.026, 5.633], [-4.077, 14.029, 5.697], [-6.021, 6.034, 6.961], [-5.996, 10.065, 6.992], [-2.02, 10.06, 7.062], [-1.895, 6.013, 7.047], [1.98, 6.052, 7.247], [1.872, 10.035, 7.266], [-6.0, 8.031, 8.373], [-1.958, 12.105, 8.494], [-1.672, 8.049, 8.443], [-2.141, 4.126, 8.606], [-5.998, 11.928, 8.585], [1.797, 7.994, 8.856], [-3.778, 7.494, 9.379], [-3.984, 13.21, 9.505], [0.023, 0.953, 9.562], [-0.132, 3.471, 9.774], [-3.897, 5.001, 10.208], [-1.987, 10.962, 10.907], [-0.407, 7.804, 10.853], [-5.738, 7.057, 11.147], [2.744, 6.855, 11.343], [-5.793, 11.072, 11.414], [-3.844, 9.128, 11.362], [0.408, 5.176, 11.683], [0.391, 10.208, 11.807], [-3.356, 12.897, 12.024], [-2.068, 5.884, 12.064], [-7.55, 8.778, 12.122], [-1.045, 2.878, 12.702], [-4.262, 4.579, 13.276], [1.392, 6.738, 13.649], [-3.806, 10.798, 13.537], [-3.166, 8.103, 13.76], [-5.836, 6.793, 13.833], [1.162, 4.121, 14.205], [-6.085, 9.5, 14.404], [0.467, 9.286, 14.318], [3.21, 8.383, 14.385], [-4.221, 13.402, 14.473], [-1.108, 5.579, 14.492], [-1.269, 7.801, 15.998], [-3.242, 3.761, 15.805], [-4.705, 6.365, 16.073], [-2.505, 10.735, 15.812], [-0.764, 2.609, 16.018], [1.303, 6.685, 16.394], [-3.639, 15.766, 16.659], [-5.668, 11.697, 16.671], [-5.346, 9.079, 17.136], [-3.264, 13.115, 17.058], [0.274, 9.542, 17.423], [-1.759, 5.441, 17.493], [-2.874, 8.346, 18.006], [-0.874, 12.27, 18.169], [2.576, 8.516, 18.569], [0.63, 4.6, 18.577], [-7.06, 9.987, 19.004], [-4.921, 13.921, 19.005], [-5.789, 7.134, 19.267], [-3.79, 11.062, 19.408], [-1.933, 3.088, 19.461], [0.165, 7.171, 19.502], [-1.277, 10.017, 19.57], [-3.324, 6.048, 19.533], [-5.369, 9.374, 21.023], [-3.322, 13.252, 21.085], [3.276, 8.227, 21.153], [1.375, 4.246, 21.211], [-0.821, 12.287, 21.325], [-2.865, 8.229, 21.173], [0.35, 9.434, 21.692], [-1.526, 5.472, 21.569], [-1.153, 2.794, 21.953], [0.827, 6.86, 22.15], [-3.719, 10.906, 22.696], [-5.826, 7.123, 22.36], [-6.951, 9.942, 23.29], [-4.82, 13.876, 23.213], [-1.18, 10.505, 23.671], [-3.432, 6.267, 23.366], [-2.744, 3.73, 23.842], [-1.298, 7.852, 24.107], [2.131, 8.701, 24.401], [0.27, 4.925, 24.563], [-1.753, 13.048, 24.626], [-4.536, 7.98, 25.157], [-5.362, 11.652, 24.602], [-7.307, 7.599, 24.624]]}, "structure_relaxed_in_r2scan": {"lattice_angstrom": [[4.01, 8.019, 0.0], [-8.019, 8.019, 0.0], [1.451, -4.06, 40.721]], "species": ["Sc", "Pt", "Pt", "Sc", "Sc", "Sc", "Sc", "Pt", "Pt", "As", "As", "As", "Sc", "Sc", "Sc", "Sc", "Sc", "As", "As", "Sc", "As", "As", "Ga", "Ga", "Ga", "Ga", "Ga", "Ga", "As", "As", "As", "As", "As", "As", "Ga", "Ga", "Ga", "Ga", "Ga", "Ga", "As", "As", "As", "As", "As", "As", "Ga", "Ga", "Ga", "Ga", "Ga", "Ga", "As", "As", "As", "As", "As", "As", "Ga", "Ga", "Ga", "Ga", "Ga", "Ga", "As", "As", "As", "As", "As", "As", "Ga", "Ga", "Ga", "Ga", "Ga", "Ga", "As", "As", "As", "As", "As", "As", "Ga", "Ga", "Ga", "Ga", "Ga", "Ga", "As", "As", "As", "As", "As", "As", "Ga", "Ga", "Ga", "Ga", "Ga", "Ga", "As", "As", "As", "As", "As", "As", "Ga", "Ga", "Ga", "Ga", "Ga", "Sc", "Sc", "Sc", "Sc", "Sc", "As", "Ga", "As", "As", "As", "As", "Sc", "Sc", "As", "Pt", "Sc", "Pt", "Pt", "Sc", "Sc", "Pt", "Sc", "Sc", "Pt", "Pt", "Sc", "Sc", "Sc", "Sc", "Sc", "Sc", "Pt", "Pt", "Sc", "Sc", "Sc", "Sc", "Pt", "Pt", "Sc", "Sc", "Sc", "Sc", "Sc", "Sc", "Pt", "Pt", "Pt", "Pt", "Sc", "Sc", "Sc", "Sc", "Sc", "Sc", "Pt", "Pt", "Sc", "Sc", "Sc", "Sc", "Pt", "Pt", "Sc", "Sc", "Sc", "Sc", "Sc", "Sc", "Pt", "Pt"], "cartesian_positions_angstrom": [[-5.563, 6.247, -14.645], [-2.768, 7.217, -14.656], [-1.112, 11.237, -14.629], [-3.634, 9.792, -14.368], [1.416, 10.408, -14.191], [-0.487, 5.813, -14.147], [-4.578, 14.746, -14.57], [-3.71, 12.438, -14.032], [-6.176, 8.706, -13.659], [0.108, 3.004, -13.622], [1.365, 7.846, -13.525], [-3.38, 5.009, -13.409], [-1.07, 8.621, -12.672], [-5.501, 11.422, -12.2], [-4.247, 7.39, -12.129], [-0.223, 0.647, -12.018], [-1.698, 12.004, -12.02], [-3.391, 9.824, -11.516], [-4.101, 13.926, -11.644], [-1.699, 4.07, -11.436], [-0.29, 6.294, -11.33], [0.364, 10.267, -11.179], [-6.569, 9.915, -10.041], [-5.836, 6.119, -10.133], [-2.469, 6.285, -9.961], [1.868, 5.995, -10.116], [-1.559, 1.898, -9.709], [-1.708, 10.019, -9.712], [-6.059, 11.98, -8.664], [-1.983, 4.091, -8.524], [-6.059, 8.011, -8.539], [-1.978, 12.15, -8.567], [2.021, 7.888, -8.472], [-1.979, 8.043, -8.351], [0.021, 4.035, -7.123], [-3.996, 4.029, -7.116], [-4.045, 12.024, -7.198], [-4.003, 15.969, -7.055], [-4.061, 8.084, -7.068], [0.045, 7.998, -7.013], [-0.0, 2.001, -5.697], [0.016, 5.99, -5.64], [0.006, 10.049, -5.67], [-4.011, 6.035, -5.684], [-4.024, 10.075, -5.678], [-4.012, 13.977, -5.67], [-6.015, 6.015, -4.253], [-6.015, 10.024, -4.253], [2.005, 6.015, -4.253], [-2.005, 2.005, -4.253], [-2.005, 6.015, -4.253], [-2.005, 10.024, -4.253], [-6.015, 8.019, -2.835], [2.005, 4.01, -2.835], [2.005, 8.019, -2.835], [-2.005, 4.01, -2.835], [-2.005, 8.019, -2.835], [-2.005, 12.029, -2.835], [-4.01, 4.01, -1.418], [-4.01, 8.019, -1.418], [-4.01, 12.029, -1.418], [0.0, 0.0, -1.418], [0.0, 4.01, -1.418], [0.0, 8.019, -1.418], [-4.01, 6.015, 0.0], [-4.01, 10.024, 0.0], [-4.01, 14.034, 0.0], [0.0, 2.005, 0.0], [0.0, 6.015, 0.0], [0.0, 10.024, 0.0], [-2.005, 2.005, 1.418], [-2.005, 6.015, 1.418], [-2.005, 10.024, 1.418], [-6.015, 6.015, 1.418], [-6.015, 10.024, 1.418], [2.005, 6.015, 1.418], [-2.005, 4.01, 2.835], [-2.005, 8.019, 2.835], [-2.005, 12.029, 2.835], [-6.015, 8.019, 2.835], [2.005, 4.01, 2.835], [2.005, 8.019, 2.835], [0.0, 0.0, 4.253], [0.0, 4.01, 4.253], [0.0, 8.019, 4.253], [-4.01, 4.01, 4.253], [-4.01, 8.019, 4.253], [-4.01, 12.029, 4.253], [-0.094, 2.006, 5.734], [0.081, 6.004, 5.648], [-0.024, 10.03, 5.668], [-3.962, 6.019, 5.647], [-4.017, 10.026, 5.62], [-4.073, 14.03, 5.688], [-6.017, 6.022, 6.97], [-6.004, 10.064, 7.011], [-2.048, 10.072, 7.05], [-1.905, 5.995, 7.022], [1.976, 6.055, 7.249], [1.858, 10.034, 7.257], [-6.019, 8.022, 8.364], [-1.974, 12.092, 8.481], [-1.707, 8.044, 8.375], [-2.137, 4.121, 8.585], [-6.003, 11.94, 8.575], [1.78, 7.988, 8.833], [-3.779, 7.481, 9.363], [-3.979, 13.225, 9.491], [-0.009, 0.961, 9.492], [-0.123, 3.464, 9.778], [-3.878, 4.972, 10.215], [-1.975, 10.973, 10.933], [-0.419, 7.806, 10.739], [-5.693, 7.063, 11.168], [2.786, 6.862, 11.415], [-5.811, 11.111, 11.452], [-3.842, 9.15, 11.31], [0.423, 5.189, 11.72], [0.403, 10.156, 11.774], [-3.344, 12.938, 12.028], [-2.031, 5.908, 12.023], [-7.52, 8.831, 12.07], [-1.069, 2.885, 12.706], [-4.282, 4.579, 13.301], [1.445, 6.748, 13.691], [-3.752, 10.786, 13.507], [-3.172, 8.089, 13.729], [-5.859, 6.813, 13.843], [1.138, 4.116, 14.208], [-6.071, 9.518, 14.438], [0.468, 9.323, 14.317], [3.283, 8.409, 14.36], [-4.204, 13.341, 14.527], [-1.154, 5.59, 14.494], [-1.306, 7.839, 15.997], [-3.222, 3.789, 15.75], [-4.711, 6.432, 16.071], [-2.569, 10.666, 15.818], [-0.758, 2.642, 15.984], [1.246, 6.714, 16.407], [-3.657, 15.773, 16.676], [-5.724, 11.714, 16.717], [-5.323, 9.055, 17.142], [-3.272, 13.087, 17.088], [0.275, 9.563, 17.423], [-1.754, 5.45, 17.51], [-2.858, 8.304, 18.068], [-0.827, 12.261, 18.098], [2.543, 8.518, 18.574], [0.586, 4.598, 18.638], [-7.067, 9.944, 18.972], [-4.961, 13.913, 18.987], [-5.798, 7.062, 19.281], [-3.754, 11.07, 19.394], [-1.886, 3.094, 19.497], [0.185, 7.178, 19.547], [-1.249, 10.024, 19.589], [-3.305, 6.023, 19.582], [-5.393, 9.373, 21.01], [-3.368, 13.275, 21.085], [3.28, 8.226, 21.154], [1.382, 4.209, 21.206], [-0.832, 12.3, 21.289], [-2.882, 8.252, 21.204], [0.391, 9.482, 21.71], [-1.466, 5.468, 21.574], [-1.129, 2.778, 22.017], [0.85, 6.89, 22.216], [-3.738, 10.962, 22.682], [-5.842, 7.104, 22.363], [-6.886, 9.92, 23.319], [-4.837, 13.887, 23.259], [-1.226, 10.531, 23.657], [-3.407, 6.284, 23.287], [-2.764, 3.771, 23.836], [-1.247, 7.856, 24.055], [2.195, 8.742, 24.382], [0.306, 4.871, 24.578], [-1.776, 13.05, 24.676], [-4.444, 7.912, 25.115], [-5.333, 11.675, 24.658], [-7.288, 7.586, 24.64]]}}, {"contact_face": "(110)", "contact_strains_percent": [0.4, -2.4], "area_angstrom2": 64.3, "formula": "As36Ga32Pt15Sc33", "electron_barrier_eV": 0.3, "hole_barrier_eV": 0.92, "interface_energy_J_per_m2": -0.17, "k_mesh": [4, 4, 1], "largest_force_eV_per_angstrom": 0.092, "relaxation_settled": true, "thickest_mixed_layer_angstrom": 1.9, "contact_atoms": 48, "contact_atoms_over_3.6_angstrom_from_the_semiconductors": 26, "structure_from_the_learned_potential": {"lattice_angstrom": [[8.019, 0.0, 0.0], [0.0, 8.019, 0.0], [-4.116, -2.52, 38.876]], "species": ["Sc", "Sc", "Sc", "Pt", "Pt", "Sc", "Sc", "Sc", "As", "As", "Sc", "As", "Pt", "As", "Sc", "Ga", "Ga", "Ga", "Ga", "As", "As", "As", "As", "Ga", "Ga", "Ga", "Ga", "As", "As", "As", "As", "Ga", "Ga", "Ga", "Ga", "As", "As", "As", "As", "Ga", "Ga", "Ga", "Ga", "As", "As", "As", "As", "Ga", "Ga", "Ga", "Ga", "As", "As", "As", "As", "Ga", "Ga", "Ga", "Ga", "As", "As", "As", "As", "Ga", "Ga", "Ga", "Ga", "As", "As", "As", "As", "Ga", "Ga", "Ga", "Ga", "As", "Sc", "Sc", "As", "As", "Sc", "Sc", "As", "Pt", "Pt", "Sc", "Sc", "Sc", "Sc", "Pt", "Pt", "Sc", "Sc", "Sc", "Sc", "Pt", "Pt", "Sc", "Sc", "Sc", "Sc", "Pt", "Pt", "Sc", "Sc", "Sc", "Sc", "Pt", "Pt", "Sc", "Sc", "Sc", "Sc", "Pt", "Pt", "Sc"], "cartesian_positions_angstrom": [[2.014, 6.25, -14.834], [6.304, 2.483, -14.715], [6.907, 7.258, -14.57], [7.7, 4.78, -14.338], [3.633, 3.284, -14.153], [3.765, 0.594, -13.812], [5.036, 5.272, -12.721], [1.591, 4.275, -12.268], [2.652, 6.731, -12.172], [6.058, 0.306, -12.32], [0.713, 0.943, -12.464], [7.038, 3.395, -12.222], [7.78, 6.291, -11.914], [3.215, 2.285, -11.655], [4.118, 0.082, -10.4], [6.015, 5.928, -10.103], [6.852, 1.957, -10.014], [1.178, 6.192, -9.895], [1.419, 2.003, -9.816], [6.099, 3.929, -8.631], [6.072, 7.982, -8.515], [1.923, 4.11, -8.634], [2.035, 0.003, -8.453], [4.05, 3.971, -7.253], [8.003, 4.05, -7.114], [8.02, 8.04, -6.991], [4.1, 7.979, -7.0], [4.018, 5.926, -5.709], [3.999, 2.029, -5.714], [8.017, 6.011, -5.656], [8.024, 2.056, -5.669], [6.015, 2.005, -4.253], [6.015, 6.015, -4.253], [2.005, 2.005, -4.253], [2.005, 6.015, -4.253], [6.015, 4.01, -2.835], [6.015, 0.0, -2.835], [2.005, 4.01, -2.835], [2.005, 0.0, -2.835], [0.0, 0.0, -1.418], [0.0, 4.01, -1.418], [4.01, 0.0, -1.418], [4.01, 4.01, -1.418], [0.0, 2.005, 0.0], [0.0, 6.015, 0.0], [4.01, 2.005, 0.0], [4.01, 6.015, 0.0], [2.005, 6.015, 1.418], [2.005, 2.005, 1.418], [6.015, 6.015, 1.418], [6.015, 2.005, 1.418], [2.005, 0.0, 2.835], [2.005, 4.01, 2.835], [6.015, 0.0, 2.835], [6.015, 4.01, 2.835], [4.01, 4.01, 4.253], [4.01, 0.0, 4.253], [8.019, 4.01, 4.253], [8.019, 0.0, 4.253], [4.002, 6.006, 5.69], [4.001, 2.019, 5.673], [8.036, 5.991, 5.723], [8.035, 2.018, 5.659], [6.033, 2.012, 7.038], [1.994, 2.036, 7.092], [5.998, 5.925, 7.102], [2.033, 5.916, 7.151], [5.983, 8.01, 8.428], [2.003, 8.026, 8.465], [5.877, 3.935, 8.557], [2.104, 3.945, 8.701], [3.982, 0.551, 9.779], [7.918, 4.107, 9.809], [7.99, 0.298, 9.807], [4.136, 3.087, 10.287], [7.878, 6.214, 11.3], [2.17, 4.595, 11.652], [5.996, 0.52, 11.761], [3.894, 6.752, 11.733], [7.764, 2.843, 12.041], [1.668, 0.425, 12.067], [5.588, 4.634, 12.214], [3.476, 1.917, 13.386], [3.449, 4.433, 13.986], [7.569, 0.74, 13.924], [7.952, 6.166, 13.998], [0.944, 3.057, 14.447], [4.6, 6.991, 14.479], [5.58, 2.289, 14.964], [5.983, 4.924, 15.421], [2.042, 6.195, 15.64], [2.501, 0.79, 15.794], [3.325, 4.062, 16.597], [7.403, 0.066, 16.488], [0.133, 4.883, 16.99], [0.763, 2.281, 17.27], [4.762, 0.842, 17.272], [5.275, 6.19, 17.719], [6.014, 2.96, 18.259], [2.14, 6.911, 18.368], [2.909, 2.081, 18.831], [3.5, 4.766, 19.297], [7.479, 6.282, 19.264], [-0.018, 0.923, 19.539], [0.803, 4.096, 20.084], [4.924, 0.047, 20.117], [5.743, 4.874, 20.885], [6.147, 2.19, 21.072], [2.155, 0.678, 21.076], [2.799, 6.15, 21.537], [3.504, 2.817, 21.868], [7.7, 7.08, 21.982], [0.368, 2.175, 22.681], [0.658, 4.83, 22.787], [4.911, 6.091, 23.281], [5.337, 0.668, 23.302]]}, "structure_relaxed_in_r2scan": {"lattice_angstrom": [[8.019, 0.0, 0.0], [0.0, 8.019, 0.0], [-4.113, -2.463, 38.884]], "species": ["Sc", "Sc", "Sc", "Pt", "Pt", "Sc", "Sc", "Sc", "As", "As", "Sc", "As", "Pt", "As", "Sc", "Ga", "Ga", "Ga", "Ga", "As", "As", "As", "As", "Ga", "Ga", "Ga", "Ga", "As", "As", "As", "As", "Ga", "Ga", "Ga", "Ga", "As", "As", "As", "As", "Ga", "Ga", "Ga", "Ga", "As", "As", "As", "As", "Ga", "Ga", "Ga", "Ga", "As", "As", "As", "As", "Ga", "Ga", "Ga", "Ga", "As", "As", "As", "As", "Ga", "Ga", "Ga", "Ga", "As", "As", "As", "As", "Ga", "Ga", "Ga", "Ga", "As", "Sc", "Sc", "As", "As", "Sc", "Sc", "As", "Pt", "Pt", "Sc", "Sc", "Sc", "Sc", "Pt", "Pt", "Sc", "Sc", "Sc", "Sc", "Pt", "Pt", "Sc", "Sc", "Sc", "Sc", "Pt", "Pt", "Sc", "Sc", "Sc", "Sc", "Pt", "Pt", "Sc", "Sc", "Sc", "Sc", "Pt", "Pt", "Sc"], "cartesian_positions_angstrom": [[2.036, 6.215, -14.816], [6.303, 2.451, -14.723], [6.935, 7.203, -14.575], [7.746, 4.75, -14.328], [3.622, 3.288, -14.102], [3.808, 0.575, -13.806], [4.99, 5.333, -12.755], [1.564, 4.288, -12.187], [2.686, 6.722, -12.187], [6.107, 0.361, -12.321], [0.773, 0.853, -12.554], [7.009, 3.439, -12.214], [7.696, 6.258, -11.916], [3.163, 2.255, -11.647], [4.124, 0.063, -10.454], [5.976, 5.915, -10.061], [6.86, 1.935, -10.04], [1.084, 6.234, -9.897], [1.391, 2.022, -9.801], [6.073, 3.917, -8.607], [6.082, 7.972, -8.499], [1.917, 4.138, -8.64], [2.04, 0.014, -8.463], [4.021, 3.988, -7.257], [7.994, 4.056, -7.121], [8.034, 8.048, -6.999], [4.097, 8.003, -7.02], [4.017, 5.948, -5.7], [3.998, 2.041, -5.697], [8.019, 6.017, -5.648], [8.028, 2.062, -5.656], [6.015, 2.005, -4.253], [6.015, 6.015, -4.253], [2.005, 2.005, -4.253], [2.005, 6.015, -4.253], [6.015, 4.01, -2.835], [6.015, 0.0, -2.835], [2.005, 4.01, -2.835], [2.005, 0.0, -2.835], [0.0, 0.0, -1.418], [0.0, 4.01, -1.418], [4.01, 0.0, -1.418], [4.01, 4.01, -1.418], [0.0, 2.005, 0.0], [0.0, 6.015, 0.0], [4.01, 2.005, 0.0], [4.01, 6.015, 0.0], [2.005, 6.015, 1.418], [2.005, 2.005, 1.418], [6.015, 6.015, 1.418], [6.015, 2.005, 1.418], [2.005, 0.0, 2.835], [2.005, 4.01, 2.835], [6.015, 0.0, 2.835], [6.015, 4.01, 2.835], [4.01, 4.01, 4.253], [4.01, 0.0, 4.253], [8.019, 4.01, 4.253], [8.019, 0.0, 4.253], [4.011, 6.006, 5.665], [4.008, 2.015, 5.663], [8.047, 5.993, 5.711], [8.042, 2.014, 5.638], [6.049, 2.013, 7.031], [1.998, 2.023, 7.085], [6.004, 5.958, 7.092], [2.053, 5.939, 7.155], [5.999, 8.025, 8.413], [2.012, 8.03, 8.467], [5.923, 3.954, 8.517], [2.136, 3.938, 8.655], [4.006, 0.561, 9.784], [7.961, 4.13, 9.811], [7.993, 0.281, 9.801], [4.178, 3.146, 10.216], [7.892, 6.212, 11.286], [2.225, 4.681, 11.685], [6.03, 0.6, 11.84], [3.925, 6.801, 11.676], [7.809, 2.861, 12.011], [1.623, 0.428, 12.124], [5.59, 4.608, 12.313], [3.531, 1.868, 13.373], [3.356, 4.372, 14.018], [7.602, 0.726, 13.985], [7.948, 6.158, 13.998], [0.897, 3.045, 14.46], [4.539, 6.982, 14.442], [5.56, 2.264, 15.055], [5.941, 4.942, 15.346], [2.02, 6.193, 15.658], [2.477, 0.803, 15.797], [3.306, 4.068, 16.615], [7.403, 0.05, 16.533], [0.067, 4.885, 16.975], [0.695, 2.288, 17.259], [4.726, 0.826, 17.282], [5.262, 6.164, 17.714], [5.992, 2.932, 18.289], [2.121, 6.876, 18.396], [2.851, 2.071, 18.825], [3.493, 4.732, 19.32], [7.462, 6.304, 19.243], [-0.013, 0.938, 19.571], [0.774, 4.15, 20.121], [4.893, 0.082, 20.123], [5.719, 4.892, 20.894], [6.144, 2.202, 21.095], [2.158, 0.66, 21.094], [2.811, 6.138, 21.568], [3.489, 2.795, 21.874], [7.687, 7.056, 22.006], [0.354, 2.175, 22.694], [0.661, 4.828, 22.835], [4.951, 6.113, 23.335], [5.363, 0.694, 23.314]]}}], "notes_on_the_results": {"notes": ["in cells 1 and 2 the two interfaces together are rich in the semiconductor's anions, as the search could choose among a face's endings and add atoms; a real contact with fewer to draw on could have another barrier", "in all of its cells the two crystals have mixed, so the interface isn't abrupt: the barrier there is that of the mixed layer found, and not of the contact's own crystal and face, and the interface energy includes the heat of that reaction, as far as this thin cell and short search let it go", "the search could add or remove atoms at the chemical potentials given, as if from a reservoir, and the interface energy includes what that gained; had the two crystals been their only source, with pure elements left over, the same cells would give 0.36 J/m², or less if those elements reacted in turn", "the calculated gap is 0.2 to 0.4 eV narrower than the measured one"]}, "run_times": ["structure search with the learned potential PET-MAD, 2 runs (116 to 182 atoms): 430 to 841 s each on 16 vCPUs (AMD EPYC).", "r²SCAN relaxation in our DFT code (182 atoms): 118 s on 60 vCPUs (AMD EPYC).", "r²SCAN single point in our DFT code (182 atoms): 958 s on 60 vCPUs (AMD EPYC).", "r²SCAN relaxation in our DFT code (116 atoms): 104 s on 16 vCPUs (AMD EPYC).", "r²SCAN single point in our DFT code (116 atoms): 217 s on 16 vCPUs (Intel Xeon)."]}